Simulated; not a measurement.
{"pair": "B–Mg", "atomic_numbers": [5, 12], "series": ["Short-range repulsion between B and another atom", "Short-range repulsion between Mg and another atom"], "about": "The energy of two neutral atoms as they're pushed together, over that of the separate atoms in the same method. It sets how an ion scatters and slows in plasma etching, sputtering and implantation. Each value is that of the lowest electronic state found with the nuclei at rest. A real collision can be too fast to stay in that state, and can eject electrons, and in a solid the neighbours change the last few eV.", "method": "All-electron calculations in PySCF, spin-unrestricted, with scalar relativity (spin-free X2C), Gaussian nuclei, density fitting and no spin–orbit coupling. The basis is Dyall's uncontracted all-electron triple-zeta one, to which we added even-tempered diffuse functions, and d and f functions in its gaps. It has no counterpoise correction. Of the functionals, r²SCAN is the main one, and only ωB97M-V has a term for dispersion.", "search": "At each distance r²SCAN searched the spins and the numbers of filled σ, π, δ and φ orbitals, in the like double-zeta basis, with real orbitals and the symmetry C2v. It moved one electron at a time, tried the neighbouring distances' configurations and orbitals, and tried opposite spins on the two atoms. The other methods ranked up to twelve of its configurations within 2 eV of its lowest, in that basis. Its own lowest few and each of theirs were then run in the triple-zeta basis, where each method gives its lowest. They all start from r²SCAN's orbitals, so they can miss a state that it puts higher or lacks, as where Hartree–Fock would part the two spins further, or slide into another of the same symmetry. No solution's stability was tested, so one may be a saddle point, and too high. For each free atom, up to eight within 2 eV were run in every method. A d-block atom was also run from every high-spin filling of its s and d orbitals, and of their hybrids. Under about 100 eV, Hartree–Fock then made a like search of its own for the pair, and gives the lower of its two results. MP2 and CCSD(T) weren't run on that search's states.", "correlated_methods": "CCSD(T) is unrestricted MP2 in the triple-zeta basis, plus the difference between CCSD(T) and MP2 in the double-zeta one, without its highest empty orbitals. For the pair it's the lowest over the configurations that are lowest in r²SCAN, ωB97M-V or MP2. A run with an amplitude over 0.6 has broken down, and isn't counted, for the pair or for an atom. CCSD(T) also needs the same Hartree–Fock determinant in both bases. So under 100 eV it isn't given where a jump in the difference between their MP2 correlation energies suggests otherwise, as at about 0.2% of points. MP2 and CCSD(T) correlate all 17 electrons.", "formulas": "ZBL, Kr–C and Molière aren't calculations of this pair. They're the general screened Coulomb formulas that simulators of sputtering and implantation use, with the last two on Firsov's screening length, as in SDTrimSP's manual (Mutzke et al., report IPP 2019-02).", "numerical_checks": "A sample of 89 pairs was searched again, about twice as widely. Atoms with open d shells are the hardest to search, and there is one such atom in 39 of those pairs, and two in 14. Of the sample's 1845 distances, the second search was over 0.05 eV lower at 5 (at worst by 0.08 eV, for Mg–La at 2.2 Å, or 4% of its energy of 2.11 eV), and the first at 4 (at worst by 0.12 eV, for Br–Zr at 2 Å, or 7.1% of its energy of -1.67 eV). At 24 test geometries of 12 pairs, a much finer grid, exact integrals on the same density, and dropping fewer nearly dependent functions each moved r²SCAN's repulsion by at most 0.004 eV, and at most 0.7%.", "lab_check": "This sort of pair hasn't been checked against measurements, which we have only for pairs of noble gases. Pairs of noble gases missed our check against 26 curves of 14 pairs, which were fitted to the scattering of fast beams between 1954 and 1974, and mostly come from one review (Leonas, Sov. Phys. Usp. 15, 266 (1973)). At the middles of those curves, from 0.4 to 78 eV, r²SCAN's closest approach is off by a mean 5.4% (the mark was 5%, the signed mean is +3.7% and the worst 13%), CCSD(T)'s by 5.4% and the ZBL formula's by 9.7%. In its changes between pairs, of a mean 0.61 Å, r²SCAN is off by 21% (the mark was a third), with the right sign in 219 of the 222 over 0.1 Å.", "free_atoms_in_r²SCAN": {"B": {"spin": 1, "highest_filled_level_eV": -4.58}, "Mg": {"spin": 0, "highest_filled_level_eV": -4.82}}, "energies_eV": [{"distance_Å": 0.07, "r²SCAN": 7903.3, "LDA": 7901.0, "PBE0": 7904.3, "ωB97M-V": 7905.9, "Hartree–Fock": 7908.2, "MP2": 7905.1, "CCSD(T)": 7905.5, "ZBL": 7646.1, "Kr–C": 8039.0, "Molière": 7645.7}, {"distance_Å": 0.1, "r²SCAN": 4722.7, "LDA": 4719.5, "PBE0": 4723.3, "ωB97M-V": 4724.9, "Hartree–Fock": 4727.0, "MP2": 4724.0, "CCSD(T)": 4724.5, "ZBL": 4527.4, "Kr–C": 4802.5, "Molière": 4578.1}, {"distance_Å": 0.125, "r²SCAN": 3321.1, "LDA": 3317.8, "PBE0": 3321.4, "ωB97M-V": 3322.8, "Hartree–Fock": 3324.5, "MP2": 3321.8, "CCSD(T)": 3322.2, "ZBL": 3183.3, "Kr–C": 3398.6, "Molière": 3246.6}, {"distance_Å": 0.15, "r²SCAN": 2444.9, "LDA": 2441.4, "PBE0": 2444.9, "ωB97M-V": 2446.1, "Hartree–Fock": 2447.6, "MP2": 2445.0, "CCSD(T)": 2445.3, "ZBL": 2348.1, "Kr–C": 2523.9, "Molière": 2414.7}, {"distance_Å": 0.2, "r²SCAN": 1467.9, "LDA": 1464.1, "PBE0": 1467.6, "ωB97M-V": 1468.6, "Hartree–Fock": 1470.0, "MP2": 1467.7, "CCSD(T)": 1467.9, "ZBL": 1401.1, "Kr–C": 1530.8, "Molière": 1468.2}, {"distance_Å": 0.25, "r²SCAN": 980.2, "LDA": 976.0, "PBE0": 980.0, "ωB97M-V": 981.0, "Hartree–Fock": 983.1, "MP2": 980.9, "CCSD(T)": 981.0, "ZBL": 905.4, "Kr–C": 1009.0, "Molière": 972.1}, {"distance_Å": 0.3, "r²SCAN": 690.4, "LDA": 686.6, "PBE0": 690.6, "ωB97M-V": 691.5, "Hartree–Fock": 694.6, "MP2": 692.1, "CCSD(T)": 692.7, "ZBL": 616.5, "Kr–C": 702.2, "Molière": 682.5}, {"distance_Å": 0.35, "r²SCAN": 495.8, "LDA": 492.6, "PBE0": 496.0, "ωB97M-V": 496.9, "Hartree–Fock": 499.3, "MP2": 497.3, "CCSD(T)": 497.9, "ZBL": 436.1, "Kr–C": 507.8, "Molière": 500.3}, {"distance_Å": 0.4, "r²SCAN": 360.0, "LDA": 357.4, "PBE0": 360.1, "ωB97M-V": 360.9, "Hartree–Fock": 362.6, "MP2": 361.0, "CCSD(T)": 361.5, "ZBL": 317.7, "Kr–C": 377.8, "Molière": 379.0}, {"distance_Å": 0.45, "r²SCAN": 264.2, "LDA": 262.0, "PBE0": 264.3, "ωB97M-V": 265.0, "Hartree–Fock": 266.2, "MP2": 264.8, "CCSD(T)": 265.3, "ZBL": 237.0, "Kr–C": 287.4, "Molière": 294.6}, {"distance_Å": 0.5, "r²SCAN": 196.3, "LDA": 194.5, "PBE0": 196.5, "ωB97M-V": 197.1, "Hartree–Fock": 198.0, "MP2": 196.8, "CCSD(T)": 197.3, "ZBL": 180.3, "Kr–C": 222.5, "Molière": 233.7}, {"distance_Å": 0.6, "r²SCAN": 113.2, "LDA": 111.8, "PBE0": 113.4, "ωB97M-V": 114.1, "Hartree–Fock": 114.6, "MP2": 113.6, "CCSD(T)": 114.0, "ZBL": 109.4, "Kr–C": 139.0, "Molière": 153.8}, {"distance_Å": 0.7, "r²SCAN": 69.54, "LDA": 68.37, "PBE0": 69.76, "ωB97M-V": 70.36, "Hartree–Fock": 70.65, "MP2": 69.92, "CCSD(T)": 70.26, "ZBL": 69.77, "Kr–C": 90.75, "Molière": 105.6}, {"distance_Å": 0.8, "r²SCAN": 45.48, "LDA": 44.53, "PBE0": 45.73, "ωB97M-V": 46.29, "Hartree–Fock": 46.48, "MP2": 45.89, "CCSD(T)": 46.2, "ZBL": 46.19, "Kr–C": 61.28, "Molière": 74.58}, {"distance_Å": 0.9, "r²SCAN": 31.41, "LDA": 30.64, "PBE0": 31.69, "ωB97M-V": 32.2, "Hartree–Fock": 32.36, "MP2": 31.86, "CCSD(T)": 32.13, "ZBL": 31.49, "Kr–C": 42.53, "Molière": 53.75}, {"distance_Å": 1.0, "r²SCAN": 22.51, "LDA": 21.89, "PBE0": 22.8, "ωB97M-V": 23.29, "Hartree–Fock": 23.45, "MP2": 22.99, "CCSD(T)": 23.23, "ZBL": 21.97, "Kr–C": 30.19, "Molière": 39.32}, {"distance_Å": 1.1, "r²SCAN": 16.35, "LDA": 15.82, "PBE0": 16.63, "ωB97M-V": 17.1, "Hartree–Fock": 17.28, "MP2": 16.85, "CCSD(T)": 17.06, "ZBL": 15.62, "Kr–C": 21.84, "Molière": 29.1}, {"distance_Å": 1.2, "r²SCAN": 11.75, "LDA": 11.26, "PBE0": 12.01, "ωB97M-V": 12.47, "Hartree–Fock": 12.68, "MP2": 12.25, "CCSD(T)": 12.44, "ZBL": 11.28, "Kr–C": 16.05, "Molière": 21.72}, {"distance_Å": 1.3, "r²SCAN": 8.176, "LDA": 7.733, "PBE0": 8.423, "ωB97M-V": 8.904, "Hartree–Fock": 9.12, "MP2": 8.678, "CCSD(T)": 8.866, "ZBL": 8.262, "Kr–C": 11.95, "Molière": 16.34}, {"distance_Å": 1.4, "r²SCAN": 5.41, "LDA": 5.045, "PBE0": 5.677, "ωB97M-V": 6.188, "Hartree–Fock": 6.364, "MP2": 5.962, "CCSD(T)": 6.137, "ZBL": 6.123, "Kr–C": 8.994, "Molière": 12.37}, {"distance_Å": 1.5, "r²SCAN": 3.344, "LDA": 3.068, "PBE0": 3.642, "ωB97M-V": 4.186, "Hartree–Fock": 4.288, "MP2": 3.971, "CCSD(T)": 4.124, "ZBL": 4.588, "Kr–C": 6.834, "Molière": 9.407}, {"distance_Å": 1.6, "r²SCAN": 1.871, "LDA": 1.672, "PBE0": 2.195, "ωB97M-V": 2.765, "Hartree–Fock": 2.785, "MP2": 2.564, "CCSD(T)": 2.694, "ZBL": 3.471, "Kr–C": 5.233, "Molière": 7.189}, {"distance_Å": 1.8, "r²SCAN": 0.225, "LDA": 0.139, "PBE0": 0.582, "ωB97M-V": 1.182, "Hartree–Fock": 1.05, "MP2": 1.007, "CCSD(T)": 1.096, "ZBL": 2.041, "Kr–C": 3.127, "Molière": 4.246}, {"distance_Å": 2.0, "r²SCAN": -0.439, "LDA": -0.644, "PBE0": -0.235, "ωB97M-V": 0.171, "Hartree–Fock": 0.038, "MP2": 0.136, "CCSD(T)": 0.105, "ZBL": 1.24, "Kr–C": 1.905, "Molière": 2.539}, {"distance_Å": 2.2, "r²SCAN": -0.828, "LDA": -1.009, "PBE0": -0.623, "ωB97M-V": -0.237, "Hartree–Fock": -0.342, "MP2": -0.214, "CCSD(T)": -0.285, "ZBL": 0.775, "Kr–C": 1.177, "Molière": 1.534}], "closest_approach": {"about": "The turning point of a head-on collision with that energy in the centre-of-mass frame, by interpolating each method's energies.", "values": [{"energy_eV": 1, "distance_Å": {"r²SCAN": 1.684, "LDA": 1.67, "PBE0": 1.733, "ωB97M-V": 1.828, "Hartree–Fock": 1.808, "MP2": 1.801, "CCSD(T)": 1.815, "ZBL": 2.09, "Kr–C": 2.269, "Molière": 2.373}, "formulas'_errors_in_%_of_r²SCAN's_distance": {"ZBL": 24.1, "Kr–C": 34.7, "Molière": 40.9}, "of_the_methods_but_Hartree–Fock": {"spread_in_%_of_r²SCAN's_distance": 9.4, "against_ZBL": "all stop the atoms closer together"}}, {"energy_eV": 3, "distance_Å": {"r²SCAN": 1.52, "LDA": 1.504, "PBE0": 1.54, "ωB97M-V": 1.58, "Hartree–Fock": 1.583, "MP2": 1.565, "CCSD(T)": 1.575, "ZBL": 1.654, "Kr–C": 1.816, "Molière": 1.935}, "formulas'_errors_in_%_of_r²SCAN's_distance": {"ZBL": 8.8, "Kr–C": 19.5, "Molière": 27.3}, "of_the_methods_but_Hartree–Fock": {"spread_in_%_of_r²SCAN's_distance": 5.0, "against_ZBL": "all stop the atoms closer together"}}, {"energy_eV": 10, "distance_Å": {"r²SCAN": 1.246, "LDA": 1.233, "PBE0": 1.253, "ωB97M-V": 1.266, "Hartree–Fock": 1.273, "MP2": 1.26, "CCSD(T)": 1.265, "ZBL": 1.238, "Kr–C": 1.362, "Molière": 1.477}, "formulas'_errors_in_%_of_r²SCAN's_distance": {"ZBL": -0.6, "Kr–C": 9.3, "Molière": 18.6}, "of_the_methods_but_Hartree–Fock": {"spread_in_%_of_r²SCAN's_distance": 2.7, "against_ZBL": "they disagree on the sign"}}, {"energy_eV": 30, "distance_Å": {"r²SCAN": 0.913, "LDA": 0.906, "PBE0": 0.916, "ωB97M-V": 0.921, "Hartree–Fock": 0.923, "MP2": 0.918, "CCSD(T)": 0.92, "ZBL": 0.913, "Kr–C": 1.002, "Molière": 1.09}, "formulas'_errors_in_%_of_r²SCAN's_distance": {"ZBL": 0.0, "Kr–C": 9.7, "Molière": 19.3}, "of_the_methods_but_Hartree–Fock": {"spread_in_%_of_r²SCAN's_distance": 1.6, "against_ZBL": "they disagree on the sign"}}, {"energy_eV": 100, "distance_Å": {"r²SCAN": 0.624, "LDA": 0.622, "PBE0": 0.625, "ωB97M-V": 0.626, "Hartree–Fock": 0.627, "MP2": 0.625, "CCSD(T)": 0.626, "ZBL": 0.619, "Kr–C": 0.676, "Molière": 0.715}, "formulas'_errors_in_%_of_r²SCAN's_distance": {"ZBL": -0.8, "Kr–C": 8.3, "Molière": 14.5}, "of_the_methods_but_Hartree–Fock": {"spread_in_%_of_r²SCAN's_distance": 0.7, "against_ZBL": "all stop the atoms farther apart"}}, {"energy_eV": 300, "distance_Å": {"r²SCAN": 0.4292, "LDA": 0.4279, "PBE0": 0.4293, "ωB97M-V": 0.4297, "Hartree–Fock": 0.4304, "MP2": 0.4296, "CCSD(T)": 0.4299, "ZBL": 0.4095, "Kr–C": 0.4419, "Molière": 0.4463}, "formulas'_errors_in_%_of_r²SCAN's_distance": {"ZBL": -4.6, "Kr–C": 3.0, "Molière": 4.0}, "of_the_methods_but_Hartree–Fock": {"spread_in_%_of_r²SCAN's_distance": 0.5, "against_ZBL": "all stop the atoms farther apart"}}, {"energy_eV": 1000, "distance_Å": {"r²SCAN": 0.2473, "LDA": 0.2468, "PBE0": 0.2473, "ωB97M-V": 0.2474, "Hartree–Fock": 0.2477, "MP2": 0.2474, "CCSD(T)": 0.2474, "ZBL": 0.238, "Kr–C": 0.2512, "Molière": 0.2463}, "formulas'_errors_in_%_of_r²SCAN's_distance": {"ZBL": -3.8, "Kr–C": 1.5, "Molière": -0.4}, "of_the_methods_but_Hartree–Fock": {"spread_in_%_of_r²SCAN's_distance": 0.3, "against_ZBL": "all stop the atoms farther apart"}}, {"energy_eV": 3000, "distance_Å": {"r²SCAN": 0.133, "LDA": 0.1329, "PBE0": 0.133, "ωB97M-V": 0.133, "Hartree–Fock": 0.133, "MP2": 0.133, "CCSD(T)": 0.133, "ZBL": 0.1296, "Kr–C": 0.1351, "Molière": 0.1313}, "formulas'_errors_in_%_of_r²SCAN's_distance": {"ZBL": -2.5, "Kr–C": 1.6, "Molière": -1.2}, "of_the_methods_but_Hartree–Fock": {"spread_in_%_of_r²SCAN's_distance": 0.1, "against_ZBL": "all stop the atoms farther apart"}}]}, "momentum_transfer_cross_section": {"about": "The classical scattering integral of 1 − cos θ over the impact area, at that energy in the centre-of-mass frame, by our own quadrature. A calculated curve counts only where it's positive, so the pair's attraction is left out. The nuclear stopping is the energy that the moving atom loses to one at rest, integrated over the impact area, and so is that area times half its loss in a head-on collision. It's for the elements' mean masses, and leaves out electronic stopping.", "values": [{"energy_eV": 100, "area_Å²": {"r²SCAN": 1.59, "LDA": 1.57, "PBE0": 1.59, "ωB97M-V": 1.6, "Hartree–Fock": 1.6, "MP2": 1.59, "CCSD(T)": 1.59, "ZBL": 1.57, "Kr–C": 1.88, "Molière": 2.17}, "formulas'_errors_in_%_of_r²SCAN's_area": {"ZBL": -1.0, "Kr–C": 18.7, "Molière": 37.1}, "nuclear_stopping": {"B on Mg": {"energy_in_the_laboratory_eV": 144, "eV_Å²": {"r²SCAN": 97.6, "ZBL": 96.6}}, "Mg on B": {"energy_in_the_laboratory_eV": 325, "eV_Å²": {"r²SCAN": 219.0, "ZBL": 217.0}}}}, {"energy_eV": 300, "area_Å²": {"r²SCAN": 0.769, "LDA": 0.764, "PBE0": 0.769, "ωB97M-V": 0.77, "Hartree–Fock": 0.773, "MP2": 0.769, "CCSD(T)": 0.771, "ZBL": 0.725, "Kr–C": 0.857, "Molière": 0.918}, "formulas'_errors_in_%_of_r²SCAN's_area": {"ZBL": -5.7, "Kr–C": 11.4, "Molière": 19.3}, "nuclear_stopping": {"B on Mg": {"energy_in_the_laboratory_eV": 433, "eV_Å²": {"r²SCAN": 142.0, "ZBL": 134.0}}, "Mg on B": {"energy_in_the_laboratory_eV": 975, "eV_Å²": {"r²SCAN": 319.0, "ZBL": 301.0}}}}, {"energy_eV": 1000, "area_Å²": {"r²SCAN": 0.297, "LDA": 0.295, "PBE0": 0.297, "ωB97M-V": 0.297, "Hartree–Fock": 0.299, "MP2": 0.298, "CCSD(T)": 0.298, "ZBL": 0.269, "Kr–C": 0.306, "Molière": 0.303}, "formulas'_errors_in_%_of_r²SCAN's_area": {"ZBL": -9.5, "Kr–C": 3.1, "Molière": 1.9}, "nuclear_stopping": {"B on Mg": {"energy_in_the_laboratory_eV": 1445, "eV_Å²": {"r²SCAN": 183.0, "ZBL": 165.0}}, "Mg on B": {"energy_in_the_laboratory_eV": 3248, "eV_Å²": {"r²SCAN": 411.0, "ZBL": 372.0}}}}, {"energy_eV": 3000, "area_Å²": {"r²SCAN": 0.0963, "LDA": 0.0961, "PBE0": 0.0963, "ωB97M-V": 0.0964, "Hartree–Fock": 0.0965, "MP2": 0.0964, "CCSD(T)": 0.0964, "ZBL": 0.0905, "Kr–C": 0.0999, "Molière": 0.0957}, "formulas'_errors_in_%_of_r²SCAN's_area": {"ZBL": -6.0, "Kr–C": 3.7, "Molière": -0.7}, "nuclear_stopping": {"B on Mg": {"energy_in_the_laboratory_eV": 4334, "eV_Å²": {"r²SCAN": 178.0, "ZBL": 167.0}}, "Mg on B": {"energy_in_the_laboratory_eV": 9745, "eV_Å²": {"r²SCAN": 400.0, "ZBL": 376.0}}}}]}, "electronic_states": {"about": "In r²SCAN. The screening is the energy as a share of the bare nuclei's repulsion. The spin is the excess of electrons with one spin over those with the other, or 2S. Where S² is well over S(S + 1), the determinant mixes several spin states, and its spin needn't be the true ground state's. Other methods' spins are given where their lowest configuration's differs. A dipole is positive if the second atom's end is. The next configuration's energy is over the lowest's, and is given only where one that was run lies within 1 eV. It has to differ in its numbers of σ, π, δ or φ electrons, or of doubly filled orbitals.", "values": [{"distance_Å": 0.07, "screening": 0.64, "electrons": "10 σ, 7 π", "spin": 1, "S²": 0.76, "highest_filled_level_eV": -7.75, "dipole_D": -0.77, "starts_tried": 4}, {"distance_Å": 0.1, "screening": 0.547, "electrons": "10 σ, 7 π", "spin": 1, "S²": 0.76, "highest_filled_level_eV": -7.42, "dipole_D": -1.26, "starts_tried": 5}, {"distance_Å": 0.125, "screening": 0.48, "electrons": "10 σ, 7 π", "spin": 1, "S²": 0.76, "highest_filled_level_eV": -7.29, "dipole_D": -1.58, "starts_tried": 6}, {"distance_Å": 0.15, "screening": 0.424, "electrons": "10 σ, 7 π", "spin": 1, "S²": 0.76, "highest_filled_level_eV": -7.22, "dipole_D": -1.81, "starts_tried": 7}, {"distance_Å": 0.2, "screening": 0.34, "electrons": "10 σ, 7 π", "spin": 1, "S²": 0.77, "highest_filled_level_eV": -7.12, "dipole_D": -2.01, "starts_tried": 7}, {"distance_Å": 0.25, "screening": 0.284, "electrons": "11 σ, 6 π", "spin": 3, "S²": 3.76, "highest_filled_level_eV": -5.87, "dipole_D": -2.72, "spin_in_other_methods": {"MP2": 1, "CCSD(T)": 1}, "next_configuration_eV": 0.19, "starts_tried": 14}, {"distance_Å": 0.3, "screening": 0.24, "electrons": "11 σ, 6 π", "spin": 3, "S²": 3.75, "highest_filled_level_eV": -5.88, "dipole_D": -1.01, "starts_tried": 11}, {"distance_Å": 0.35, "screening": 0.201, "electrons": "11 σ, 6 π", "spin": 3, "S²": 3.75, "highest_filled_level_eV": -5.61, "dipole_D": -0.79, "starts_tried": 11}, {"distance_Å": 0.4, "screening": 0.167, "electrons": "11 σ, 6 π", "spin": 3, "S²": 3.75, "highest_filled_level_eV": -5.58, "dipole_D": -0.45, "starts_tried": 10}, {"distance_Å": 0.45, "screening": 0.138, "electrons": "11 σ, 6 π", "spin": 3, "S²": 3.75, "highest_filled_level_eV": -5.65, "dipole_D": -0.1, "starts_tried": 11}, {"distance_Å": 0.5, "screening": 0.114, "electrons": "11 σ, 6 π", "spin": 3, "S²": 3.75, "highest_filled_level_eV": -5.56, "dipole_D": 0.18, "starts_tried": 11}, {"distance_Å": 0.6, "screening": 0.0786, "electrons": "11 σ, 6 π", "spin": 3, "S²": 3.75, "highest_filled_level_eV": -5.12, "dipole_D": 0.49, "starts_tried": 11}, {"distance_Å": 0.7, "screening": 0.0563, "electrons": "11 σ, 6 π", "spin": 3, "S²": 3.76, "highest_filled_level_eV": -4.88, "dipole_D": 0.63, "next_configuration_eV": 0.9, "starts_tried": 10}, {"distance_Å": 0.8, "screening": 0.0421, "electrons": "11 σ, 6 π", "spin": 3, "S²": 3.76, "highest_filled_level_eV": -4.79, "dipole_D": 0.78, "next_configuration_eV": 0.54, "starts_tried": 10}, {"distance_Å": 0.9, "screening": 0.0327, "electrons": "11 σ, 6 π", "spin": 3, "S²": 3.76, "highest_filled_level_eV": -4.77, "dipole_D": 0.94, "next_configuration_eV": 0.4, "starts_tried": 10}, {"distance_Å": 1.0, "screening": 0.0261, "electrons": "11 σ, 6 π", "spin": 3, "S²": 3.76, "highest_filled_level_eV": -4.77, "dipole_D": 1.12, "next_configuration_eV": 0.44, "starts_tried": 10}, {"distance_Å": 1.1, "screening": 0.0208, "electrons": "11 σ, 6 π", "spin": 3, "S²": 3.76, "highest_filled_level_eV": -4.78, "dipole_D": 1.33, "next_configuration_eV": 0.61, "starts_tried": 11}, {"distance_Å": 1.2, "screening": 0.0163, "electrons": "11 σ, 6 π", "spin": 3, "S²": 3.76, "highest_filled_level_eV": -4.83, "dipole_D": 1.63, "next_configuration_eV": 0.88, "starts_tried": 11}, {"distance_Å": 1.3, "screening": 0.0123, "electrons": "11 σ, 6 π", "spin": 3, "S²": 3.75, "highest_filled_level_eV": -4.91, "dipole_D": 2.02, "starts_tried": 12}, {"distance_Å": 1.4, "screening": 0.00877, "electrons": "11 σ, 6 π", "spin": 3, "S²": 3.76, "highest_filled_level_eV": -5.02, "dipole_D": 2.42, "starts_tried": 13}, {"distance_Å": 1.5, "screening": 0.00581, "electrons": "11 σ, 6 π", "spin": 3, "S²": 3.76, "highest_filled_level_eV": -5.06, "dipole_D": 2.77, "starts_tried": 12}, {"distance_Å": 1.6, "screening": 0.00347, "electrons": "11 σ, 6 π", "spin": 3, "S²": 3.77, "highest_filled_level_eV": -4.81, "dipole_D": 3.06, "starts_tried": 12}, {"distance_Å": 1.8, "screening": 0.000469, "electrons": "11 σ, 6 π", "spin": 3, "S²": 3.78, "highest_filled_level_eV": -4.45, "dipole_D": 3.49, "next_configuration_eV": 0.39, "starts_tried": 16}, {"distance_Å": 2.0, "screening": -0.00102, "electrons": "12 σ, 5 π", "spin": 1, "S²": 1.31, "highest_filled_level_eV": -4.61, "dipole_D": 1.67, "next_configuration_eV": 0.1, "starts_tried": 14}, {"distance_Å": 2.2, "screening": -0.00211, "electrons": "12 σ, 5 π", "spin": 1, "S²": 1.26, "highest_filled_level_eV": -4.36, "dipole_D": 2.0, "next_configuration_eV": 0.48, "starts_tried": 13}]}, "convergence_with_the_basis": [{"distance_Å": 0.125, "r²SCAN_eV": {"double_zeta": 3326.2, "triple_zeta": 3321.1, "quadruple_zeta": 3320.9}, "triple_over_quadruple_in_%": 0.0}, {"distance_Å": 0.45, "r²SCAN_eV": {"double_zeta": 265.4, "triple_zeta": 264.2, "quadruple_zeta": 264.1}, "triple_over_quadruple_in_%": 0.0}, {"distance_Å": 0.9, "r²SCAN_eV": {"double_zeta": 31.76, "triple_zeta": 31.41, "quadruple_zeta": 31.39}, "triple_over_quadruple_in_%": 0.1}, {"distance_Å": 1.5, "r²SCAN_eV": {"double_zeta": 3.362, "triple_zeta": 3.344, "quadruple_zeta": 3.343}, "triple_over_quadruple_in_%": 0.0}], "against_VASP": {"about": "How close VASP's PAW files can come. These are other runs than those above: r²SCAN without spin and with Fermi smearing of 0.3 eV, for the pair and its atoms, so that both codes treat spin and occupations alike. The values are free energies. VASP had its PBE-made files, a cubic box of 11 Å and the stated cutoff. Its error is against PySCF with all electrons, and includes those of its frozen cores, its overlapping spheres, its cutoff and its box, and that of PySCF's basis. The box's reached 3.5% in tests with Cs, at 3 eV. VASP's error is given as a percentage only where the all-electron repulsion is over 3 eV. A null is a run that didn't converge or finish, as VASP's may not where its spheres overlap far.", "values": [{"distance_Å": 0.45, "all_electrons_eV": 265.2, "VASP_eV": {"B and Mg at 400 eV": 114.5, "B and Mg_pv at 500 eV": 283.9, "B_h_GW and Mg_sv_GW at 900 eV": null}, "error_in_%": {"B and Mg at 400 eV": -56.8, "B and Mg_pv at 500 eV": 7.1}}, {"distance_Å": 0.5, "all_electrons_eV": 197.3, "VASP_eV": {"B and Mg at 400 eV": 96.14, "B and Mg_pv at 500 eV": 218.8, "B_h_GW and Mg_sv_GW at 900 eV": 125.0}, "error_in_%": {"B and Mg at 400 eV": -51.3, "B and Mg_pv at 500 eV": 10.9, "B_h_GW and Mg_sv_GW at 900 eV": -36.7}}, {"distance_Å": 0.6, "all_electrons_eV": 114.1, "VASP_eV": {"B and Mg at 400 eV": 69.36, "B and Mg_pv at 500 eV": 130.6, "B_h_GW and Mg_sv_GW at 900 eV": 83.7}, "error_in_%": {"B and Mg at 400 eV": -39.2, "B and Mg_pv at 500 eV": 14.5, "B_h_GW and Mg_sv_GW at 900 eV": -26.6}}, {"distance_Å": 0.7, "all_electrons_eV": 70.16, "VASP_eV": {"B and Mg at 400 eV": 51.44, "B and Mg_pv at 500 eV": 78.63, "B_h_GW and Mg_sv_GW at 900 eV": 59.43}, "error_in_%": {"B and Mg at 400 eV": -26.7, "B and Mg_pv at 500 eV": 12.1, "B_h_GW and Mg_sv_GW at 900 eV": -15.3}}, {"distance_Å": 0.8, "all_electrons_eV": 45.89, "VASP_eV": {"B and Mg at 400 eV": 38.87, "B and Mg_pv at 500 eV": 48.89, "B_h_GW and Mg_sv_GW at 900 eV": 43.0}, "error_in_%": {"B and Mg at 400 eV": -15.3, "B and Mg_pv at 500 eV": 6.5, "B_h_GW and Mg_sv_GW at 900 eV": -6.3}}, {"distance_Å": 0.9, "all_electrons_eV": 31.72, "VASP_eV": {"B and Mg at 400 eV": 29.62, "B and Mg_pv at 500 eV": 32.29, "B_h_GW and Mg_sv_GW at 900 eV": 31.23}, "error_in_%": {"B and Mg at 400 eV": -6.6, "B and Mg_pv at 500 eV": 1.8, "B_h_GW and Mg_sv_GW at 900 eV": -1.5}}, {"distance_Å": 1.0, "all_electrons_eV": 22.85, "VASP_eV": {"B and Mg at 400 eV": 22.55, "B and Mg_pv at 500 eV": 22.84, "B_h_GW and Mg_sv_GW at 900 eV": 22.87}, "error_in_%": {"B and Mg at 400 eV": -1.3, "B and Mg_pv at 500 eV": 0.0, "B_h_GW and Mg_sv_GW at 900 eV": 0.1}}, {"distance_Å": 1.1, "all_electrons_eV": 16.79, "VASP_eV": {"B and Mg at 400 eV": 17.0, "B and Mg_pv at 500 eV": 16.87, "B_h_GW and Mg_sv_GW at 900 eV": 16.86}, "error_in_%": {"B and Mg at 400 eV": 1.2, "B and Mg_pv at 500 eV": 0.5, "B_h_GW and Mg_sv_GW at 900 eV": 0.4}}, {"distance_Å": 1.2, "all_electrons_eV": 12.33, "VASP_eV": {"B and Mg at 400 eV": 12.58, "B and Mg_pv at 500 eV": 12.5, "B_h_GW and Mg_sv_GW at 900 eV": 12.37}, "error_in_%": {"B and Mg at 400 eV": 2.0, "B and Mg_pv at 500 eV": 1.3, "B_h_GW and Mg_sv_GW at 900 eV": 0.3}}, {"distance_Å": 1.3, "all_electrons_eV": 8.906, "VASP_eV": {"B and Mg at 400 eV": 9.088, "B and Mg_pv at 500 eV": 9.048, "B_h_GW and Mg_sv_GW at 900 eV": 8.929}, "error_in_%": {"B and Mg at 400 eV": 2.0, "B and Mg_pv at 500 eV": 1.6, "B_h_GW and Mg_sv_GW at 900 eV": 0.3}}, {"distance_Å": 1.4, "all_electrons_eV": 6.251, "VASP_eV": {"B and Mg at 400 eV": 6.37, "B and Mg_pv at 500 eV": 6.335, "B_h_GW and Mg_sv_GW at 900 eV": 6.264}, "error_in_%": {"B and Mg at 400 eV": 1.9, "B and Mg_pv at 500 eV": 1.3, "B_h_GW and Mg_sv_GW at 900 eV": 0.2}}, {"distance_Å": 1.5, "all_electrons_eV": 4.2, "VASP_eV": {"B and Mg at 400 eV": 4.275, "B and Mg_pv at 500 eV": 4.244, "B_h_GW and Mg_sv_GW at 900 eV": 4.209}, "error_in_%": {"B and Mg at 400 eV": 1.8, "B and Mg_pv at 500 eV": 1.1, "B_h_GW and Mg_sv_GW at 900 eV": 0.2}}, {"distance_Å": 1.6, "all_electrons_eV": 2.638, "VASP_eV": {"B and Mg at 400 eV": 2.681, "B and Mg_pv at 500 eV": 2.668, "B_h_GW and Mg_sv_GW at 900 eV": 2.644}}]}, "run_times": ["a free atom's levels in PySCF, in r²SCAN and then Hartree–Fock, to choose its frozen core, 2 runs (1 atoms): 2 s each on 16 vCPUs (AMD EPYC).", "all-electron runs of a free atom in PySCF: a search of its configurations in r²SCAN, and then LDA, PBE0, ωB97M-V, Hartree–Fock, MP2 and CCSD(T), 2 runs (1 atoms): 6 to 51 s each on 16 vCPUs (AMD EPYC).", "all-electron runs of the pair at each distance in PySCF: a search of its configurations in r²SCAN, and then LDA, PBE0, ωB97M-V, Hartree–Fock, MP2 and CCSD(T) (2 atoms): 564 s on 16 vCPUs (Intel Xeon).", "a search of the pair's configurations, in all-electron Hartree–Fock in PySCF (2 atoms): 70 s on 16 vCPUs (AMD EPYC).", "all-electron r²SCAN single points without spin in PySCF, of the pair and its atoms (2 atoms): 25 s on 16 vCPUs (Intel Xeon)."]}